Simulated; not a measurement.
{"formula": "Li2Nb4O11", "space_group": "C2/c", "property": "orbital make-up of the electronic states", "method": {"name": "r²SCAN, with Löwdin's projections of the states", "program": "our DFT code", "known_error": "In our tests on 61 crystals, our DFT code and VASP agreed within 0.05 eV on a centre and 1 point on a share nine times in ten, but another choice of orbitals often changes a share by 10 to 60% of itself, and typically moves a centre by 0.1 eV, or by 0.3 for an early metal's d and 0.7 for a metal's p."}, "notes": ["Our DFT code projects the states on free atoms' orbitals, made orthogonal by Löwdin's method, and our own script averages over energy, so counts and shares are approximate.", "A shell's centre is the mean energy of the middle 80% of its filled states, over all its element's atoms, and its marks are the means around their 10% and 90% points. Its count includes its share of the bonds, so a formally empty shell has one too.", "What a shell has below the lowest energy that is counted, as in the 2s bands of N, O and F, is left out, so its count can be short.", "Energies are from the valence-band top, and states are counted down to −12 eV. A shell may have gaps between its marks, so its centre is a mean and needn't be a level. Weight in a distant band can pull a mark far out, and the centre too.", "The shares of the highest filled and the lowest empty state are means over any states that are degenerate with them. Those within 0.3 eV can differ, since a flatter band nearby can outweigh that state.", "The rest of the states lies in shells that aren't named, such as most elements' outer s, or in no orbital, as between the atoms. Most metals' empty p shells aren't projected on, so their neighbours' counts and shares take in part of that weight.", "The remaining notes are on the crystal's structure and ground state.", "In a wide-gap oxide of Ti, V, Nb, Ta, Mo or W, the gap in r²SCAN is typically 0 to 15% below the measured edge of absorption, by our tests."], "structure": {"cell": {"a": 10.968, "b": 6.156, "c": 12.712, "beta": 106.84}, "sites": [["Li", "8f", 0.1075, 0.2563, 0.5588], ["Nb", "4c", 0.25, 0.25, 0], ["Nb", "4e", 0, 0.617, 0.25], ["Nb", "8f", 0.1755, 0.0749, 0.2486], ["O", "4e", 0, 0.9913, 0.25], ["O", "8f", 0.077, 0.3374, 0.9079], ["O", "8f", 0.1152, 0.3656, 0.2474], ["O", "8f", 0.1576, 0.2532, 0.7206], ["O", "8f", 0.1693, 0.0731, 0.0935], ["O", "8f", 0.2465, 0.0093, 0.4058]], "relaxed_in": "r²SCAN", "starting_structure": "a calculated one from the Materials Project"}, "values": {"filled_shells": {"Nb 4d": {"electrons_per_atom": 2.5, "centre_eV": -3.68, "lower_mark_eV": -5.3, "upper_mark_eV": -1.5}, "O 2p": {"electrons_per_atom": 4.9, "centre_eV": -2.24, "lower_mark_eV": -4.8, "upper_mark_eV": -0.5}}, "shares_within_0.3_eV_of_the_valence_band_top_percent": {"O 2p": 96, "Nb 4d": 2, "the rest": 2}, "shares_within_0.3_eV_of_the_conduction_band_bottom_percent": {"Nb 4d": 85, "O 2p": 12, "the rest": 3}, "shares_of_the_highest_filled_state_percent": {"O 2p": 97, "Nb 4d": 1, "the rest": 2}, "shares_of_the_lowest_empty_state_percent": {"Nb 4d": 87, "O 2p": 10, "the rest": 3}}, "ground_state": {"method": "r²SCAN", "program": "our DFT code", "energy_above_hull_meV_per_atom": 47, "magnetic_order": "none"}, "run_times": {"this_property": ["Our DFT code, r²SCAN single point with density of states (34 atoms, 5×5×5 k-mesh, 11×11×11 k-mesh for the density of states): 2.8 min on 16 vCPUs (AMD EPYC)."]}}